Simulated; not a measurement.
{"material": "amorphous Ge₃₄Sb₃₄Te₃₂", "nominal_atomic_percent": {"Ge": 34.0, "Sb": 34.0, "Te": 32.0}, "how_its_cells_were_made": "A learned potential (a NEP) cooled 6 melts of about 100 atoms (starting temperature 1200 K) at 0.7 K/ps, under 0.3 GPa, and another, PET-MAD, annealed them. VASP, in r²SCAN+rVV10 without spin, then relaxed each glass's atoms and volume at 0 K. The melts were cooled under a load, which was chosen to bring six trial glasses near their measured densities. So fast a quench leaves more disorder than a real glass has, and the composition may really crystallise or unmix.", "cell": "Number 3 of 6. One cell's values scatter about the glass's.", "atoms_in_the_cell": {"Ge": 34, "Sb": 34, "Te": 32}, "structure": {"method": "A learned potential's quench, last relaxed in r²SCAN+rVV10 by our DFT code.", "cubic_cell_side_angstrom": 14.52, "positions_angstrom": {"Ge": [[11.89, 2.22, 2.75], [11.66, 4.63, 2.13], [5.71, 1.78, 0.4], [9.33, 14.4, 4.3], [9.76, 10.57, 3.11], [0.0, 3.75, 4.54], [9.01, 12.82, 2.46], [7.78, 4.38, 11.53], [11.86, 10.76, 4.35], [10.93, 1.69, 4.96], [7.29, 11.54, 6.21], [12.69, 13.5, 1.04], [2.35, 8.42, 8.01], [5.99, 10.03, 3.05], [7.33, 10.62, 8.48], [9.18, 13.14, 6.35], [5.48, 13.93, 3.59], [10.01, 1.68, 1.2], [13.3, 13.0, 13.21], [10.74, 7.09, 10.85], [10.24, 13.75, 0.56], [5.36, 1.11, 11.14], [12.53, 0.05, 6.0], [1.41, 10.43, 13.41], [12.96, 6.83, 11.94], [5.28, 14.27, 7.7], [12.15, 13.78, 9.52], [6.8, 1.58, 6.85], [3.45, 10.18, 11.84], [6.6, 3.95, 7.67], [13.74, 5.8, 1.59], [7.18, 1.0, 4.41], [1.56, 7.98, 14.0], [13.67, 7.36, 14.24]], "Sb": [[7.09, 7.96, 8.98], [8.61, 8.61, 11.41], [6.48, 12.32, 1.7], [13.83, 11.82, 2.84], [9.85, 8.71, 1.2], [9.29, 7.36, 7.16], [2.1, 6.38, 11.92], [7.96, 9.43, 4.72], [3.01, 13.87, 14.38], [4.72, 12.43, 5.71], [7.62, 2.43, 2.21], [9.36, 11.86, 13.34], [14.38, 5.96, 8.24], [10.32, 6.61, 3.42], [9.21, 4.49, 7.53], [5.71, 13.77, 13.34], [3.26, 7.85, 1.76], [3.5, 9.82, 4.16], [1.69, 12.39, 7.49], [13.6, 2.46, 13.42], [12.39, 8.12, 4.96], [0.96, 1.53, 11.36], [14.05, 1.22, 1.48], [9.04, 4.05, 4.73], [11.93, 10.81, 12.48], [0.04, 7.82, 3.15], [1.41, 2.19, 6.38], [11.63, 12.13, 6.75], [1.17, 13.21, 11.93], [7.37, 5.4, 1.67], [3.37, 5.07, 2.62], [12.47, 9.6, 0.54], [9.05, 13.31, 10.77], [4.39, 4.95, 6.38]], "Te": [[6.53, 5.76, 4.37], [11.92, 0.51, 12.11], [0.58, 9.86, 6.51], [10.23, 4.49, 10.64], [2.15, 4.05, 8.42], [5.78, 10.93, 12.74], [11.73, 7.89, 8.56], [9.05, 0.73, 7.98], [4.35, 7.8, 11.16], [1.28, 4.42, 0.77], [4.57, 8.37, 6.32], [1.52, 5.99, 4.79], [6.01, 8.29, 1.04], [0.31, 8.34, 10.78], [0.25, 13.87, 4.73], [7.71, 1.96, 12.55], [14.23, 12.04, 9.64], [13.25, 1.27, 8.22], [5.13, 4.45, 0.12], [3.45, 10.71, 9.12], [9.77, 10.88, 9.46], [10.46, 3.89, 14.36], [7.66, 6.47, 13.06], [4.01, 2.39, 5.21], [13.68, 4.61, 10.68], [3.62, 0.84, 2.26], [2.76, 11.32, 1.06], [3.33, 2.24, 12.69], [12.75, 4.55, 6.35], [5.62, 4.31, 10.07], [3.08, 0.32, 8.95], [6.24, 12.75, 9.81]]}}, "density": {"method": "The volume that VASP's r²SCAN+rVV10 gave after the learned potential's quench.", "known_error": "It was about 4% under the measured density in 32 chalcogenide glasses and films.", "g_per_cm3": 5.8}, "thermal_conductivity": {"method": "Calculated by the harmonic theory of Allen and Feldman, in r²SCAN+rVV10 without spin, by our plane-wave PAW DFT code. That relaxed the cell's atoms again at its volume, to 0.003 eV/Å, and found its force constants by perturbation theory, at 300 eV and Γ. They were interpolated to 4×4×4 wavevectors. The long-ranged forces of the Born charges are left out in this cell, where the filled and empty levels at that k-point, which may be a defect's, lie within 0.5 eV, and the levels there are smeared by 0.05 eV. A mode's diffusivity sums its couplings to the others by the heat flux, and we gave that sum's delta function a Gaussian's standard deviation of 0.32 meV, which is four spacings of the lower half of the modes. The modes have Bose–Einstein statistics, and the structure is frozen at every temperature. Anharmonicity, the long free paths of sound waves, any electrons' heat and a film's interfaces are left out.", "known_error": "It usually reads low, and it failed its check on changes. For about 35 chalcogenide glasses and films at room temperature, it gave a median of about 0.75 of the measured value, and 0.6 to 1.15 for eight in ten. Most bulk selenides read about 0.7, as did Ge₂Sb₂Te₅, the best-measured film, while one laboratory's films and two Te-rich glasses mostly read high. It followed the changes among bulk Ge–Ga–Se glasses, but among like tellurides it did worse than assuming none. Other temperatures are unchecked, and many such glasses soften or crystallise below 600 K.", "at_300_k_w_per_m_k": 0.162, "along_x_y_and_z_at_300_k_w_per_m_k": [0.15, 0.159, 0.175], "by_temperature_w_per_m_k": {"100 K": 0.151, "150 K": 0.157, "200 K": 0.16, "250 K": 0.161, "300 K": 0.162, "400 K": 0.162, "500 K": 0.163, "600 K": 0.163}}, "run_times": ["r²SCAN+rVV10 relaxation, perturbation theory and Allen–Feldman sums in our DFT code (100 atoms): 909 s on 16 vCPUs (AMD EPYC)."]}